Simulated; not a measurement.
{"material": "amorphous Zr₆₆Al₂₂Ti₁₂ oxide", "nominal_atomic_percent": {"Al": 7.61, "O": 65.4, "Ti": 4.15, "Zr": 22.84}, "how_its_cells_were_made": "The learned potential PET-MAD-S 1.6 cooled 6 melts of about 101 atoms (starting temperature 3600 to 4100 K) at 79 to 90 K/ps, with its pressure corrected to DFT's, to 45% of their starting temperature, and then to 300 K in a few ps. VASP, in r²SCAN+rVV10 without spin, then relaxed each glass's atoms and volume at 0 K. Springs kept the hot anions from pairing. So fast a quench leaves more disorder than a real glass has, and the composition may really crystallise or unmix.", "cell": "Number 4 of 6. One cell's values scatter about the glass's.", "atoms_in_the_cell": {"Al": 6, "O": 65, "Ti": 5, "Zr": 23}, "structure": {"method": "A learned potential's quench, last relaxed in r²SCAN+rVV10 by our DFT code.", "cubic_cell_side_angstrom": 10.723, "positions_angstrom": {"Al": [[2.43, 5.48, 6.51], [3.12, 8.06, 8.46], [0.44, 0.42, 0.04], [9.37, 6.66, 2.97], [10.39, 5.48, 7.82], [4.08, 3.01, 7.09]], "O": [[4.82, 0.81, 9.72], [1.52, 9.64, 4.13], [8.55, 3.83, 10.59], [9.14, 2.58, 5.2], [10.22, 9.63, 0.52], [6.79, 5.5, 5.17], [0.51, 7.03, 3.09], [2.85, 3.08, 8.29], [1.37, 0.78, 1.56], [6.21, 0.47, 3.49], [7.48, 10.32, 1.26], [5.99, 6.02, 8.42], [3.44, 7.1, 7.03], [3.93, 7.75, 10.05], [6.41, 8.48, 3.22], [2.63, 5.46, 2.33], [9.14, 8.58, 9.16], [0.87, 2.01, 4.24], [10.14, 0.53, 9.12], [4.03, 4.65, 6.43], [6.51, 7.97, 10.65], [2.87, 3.05, 0.51], [3.38, 8.26, 2.98], [5.03, 6.32, 1.87], [9.17, 8.38, 3.35], [1.27, 4.2, 5.63], [1.48, 8.45, 1.02], [6.68, 8.14, 6.64], [8.03, 10.44, 5.35], [9.74, 5.15, 3.99], [1.43, 8.47, 8.81], [8.14, 1.78, 7.69], [9.83, 1.53, 0.53], [3.76, 5.37, 10.59], [1.94, 0.37, 9.77], [5.05, 2.05, 1.5], [7.5, 1.59, 10.09], [1.97, 6.45, 5.11], [4.27, 9.98, 1.02], [5.57, 2.89, 8.03], [6.06, 4.32, 0.39], [4.57, 9.52, 5.18], [9.9, 6.0, 9.41], [6.03, 0.63, 6.8], [9.58, 6.67, 6.82], [1.46, 5.51, 7.98], [0.37, 3.52, 9.92], [6.91, 10.08, 8.87], [10.02, 3.74, 7.52], [8.51, 2.8, 2.53], [4.42, 9.28, 8.12], [6.14, 3.75, 2.92], [7.68, 5.97, 2.86], [1.3, 6.05, 0.05], [3.81, 1.89, 5.74], [2.33, 9.84, 6.46], [9.63, 6.75, 1.15], [0.34, 3.94, 2.07], [9.8, 0.1, 3.01], [6.62, 2.69, 5.19], [0.96, 1.41, 6.73], [3.56, 3.44, 3.44], [3.55, 0.65, 3.41], [4.72, 6.93, 4.73], [10.22, 9.59, 6.81]], "Ti": [[0.1, 2.84, 5.99], [5.57, 9.61, 6.7], [7.73, 1.41, 5.96], [6.03, 6.69, 3.38], [6.24, 1.38, 8.62]], "Zr": [[7.05, 2.77, 1.09], [4.76, 9.8, 2.96], [2.23, 4.29, 9.64], [10.5, 1.97, 2.47], [0.33, 9.11, 2.62], [4.24, 4.15, 1.7], [2.24, 0.71, 5.03], [7.95, 10.02, 3.29], [1.12, 5.16, 3.68], [0.95, 10.35, 7.86], [8.76, 8.37, 7.19], [9.38, 2.52, 9.25], [8.44, 10.3, 10.29], [2.89, 7.04, 1.2], [10.15, 4.9, 0.47], [3.31, 1.1, 0.5], [5.68, 6.17, 10.32], [5.31, 9.41, 10.05], [5.0, 2.18, 3.93], [5.49, 6.15, 6.5], [7.88, 4.12, 4.11], [0.02, 7.73, 10.28], [2.91, 8.19, 5.01]]}}, "density": {"method": "The volume that VASP's r²SCAN+rVV10 gave after the learned potential's quench.", "known_error": "It was 4% from the measured density (root mean square) in 45 oxide glasses and dense films.", "g_per_cm3": 4.77}, "thermal_conductivity": {"method": "Calculated by the harmonic theory of Allen and Feldman, in r²SCAN+rVV10 without spin, by our plane-wave PAW DFT code. That relaxed the cell's atoms again at its volume, to 0.003 eV/Å, and found its force constants by perturbation theory, at 500 eV and Γ. They were interpolated to 4×4×4 wavevectors, with the long-ranged forces of the Born charges. A mode's diffusivity sums its couplings to the others by the heat flux, and we gave that sum's delta function a Gaussian's standard deviation of 1.2 meV, which is four spacings of the lower half of the modes. The modes have Bose–Einstein statistics, and the structure is frozen at every temperature. Anharmonicity, the long free paths of sound waves, any electrons' heat and a film's interfaces are left out.", "known_error": "It usually reads low, and it failed its check on films. For about 55 bulk oxide glasses at room temperature, it gave a median 0.8 of the measured value, and 0.65 to 1.1 for eight in ten. About a quarter of those were measured as diffusivities, which we multiplied by our own heat capacities. For 19 oxide and nitride films the median was 0.8 too, but that range was 0.5 to 1.6, and it predicted the changes between one laboratory's films no better than assuming none. In–Zn and In–Ga–Zn oxides read 0.45 to 0.75, and no oxide of Hf or Zr could be checked. Other temperatures are nearly unchecked, and the cold values can be much lower still, as Si₃N₄'s was at 100 K.", "cautions": ["Some of these results are doubtful; see the notes after them."], "at_300_k_w_per_m_k": 1.02, "along_x_y_and_z_at_300_k_w_per_m_k": [1.01, 1.06, 0.999], "by_temperature_w_per_m_k": {"100 K": 0.47, "150 K": 0.68, "200 K": 0.834, "250 K": 0.945, "300 K": 1.02, "400 K": 1.12, "500 K": 1.18, "600 K": 1.21}, "notes_on_the_results": {"cautions": ["In this cell, some interpolated modes away from Γ are imaginary, and are left out.", "In this cell, halving or doubling the Gaussian changes the value at 100 K by 10%."]}}, "dielectric_response": {"method": "Perturbation theory in r²SCAN+rVV10 by our DFT code, on a shifted 2×2×2 mesh, with the ions' part from the harmonic modes at Γ. One soft mode can dominate that part in a cell.", "known_error": "These weren't themselves checked against measurements. In 356 oxide cells both constants were a median 2% above those of a method in VASP, whose static constant erred by about 25% against measured oxides. That one was 1.6 to 1.8 times too high for five of nine films with much La or Zr, and only 0.4 to 0.6 of the four highest measured constants, those of Nb₂O₅, SrTa₂O₆, LaLuO₃ and a bismuth borate.", "electronic_dielectric_constant": 4.37, "static_dielectric_constant": 18.6, "mean_born_charges_e": {"Al": 3.0, "O": -2.46, "Ti": 4.63, "Zr": 5.17}}, "run_times": ["r²SCAN+rVV10 relaxation, perturbation theory with a field and Allen–Feldman sums in our DFT code (99 atoms): 540 s on 16 vCPUs (AMD EPYC)."]}